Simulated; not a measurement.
{"series": "Wet etching of AlCl₂(H₂O)–OAl(OH)₂(H₂O), with 3 further water molecules", "what_changes": "the etchant", "about": "These values are gathered from the members' own records, and the series may have further members that aren't given here. A pair of members is compared in the methods that have both. The methods disagree on it if two put it in opposite orders, each by more than any stated margin, and it's otherwise too close to tell if one is within that margin. Signs are counted likewise. A percentage is null where the mean size is within the margin. Agreement between methods doesn't show that they're right.", "quantities": [{"quantity": "the free-energy barrier at 25 °C, in kJ/mol, as the largest rise from the separate reactants, their complex or an intermediate", "methods_and_checks": ["Each cluster is a free molecule, whose name gives the bond that breaks after a dash, or as atoms 1 and 2 of its SMILES, and one step's rate isn't a film's etch rate. The functionals' values are def2-TZVPD single points by PySCF 2.15.1, in SMD water unless another continuum is named, on B3LYP-D4's structures, which a learned potential proposed, and with B3LYP-D4's vibrations. Any CCSD(T) is Psi4 1.11's DLPNO, with MP2's correction to the basis limit and ωB97M-V's solvation. The separate reactants are the cluster alone, and the etchant with its waters, each at 1 mol/L but for water, which is pure. Every method's barrier is along the path whose top is the lowest found by ωB97M-V, though it may start from a minimum beside that path, and every method's highest free energy is on that same path, which needn't be the lowest by the other methods. These calculations missed their check against measurements. ωB97M-V's barriers are 13 kJ/mol (17%) off on average for molecules in water, and order 49 of 53 clearly different pairs rightly, but its differences are about as far off as the measured ones are large. Against films' etch rates it's 27 kJ/mol (30%) off for Si, Ge and their compounds, and 44 (54%) too low for metals' oxides. It orders only 24 of 35 clear pairs of films rightly, and wrongly makes nitride faster than silica in dilute HF, and Ge slower than Si in H₂O₂.", "A metal starts with at most four neighbours here, fewer than it has in many solids, and so may react far more easily than its film. Its levels include its uptake of water, which is taken to be fast, so they aren't like for like with a nonmetal's. It can take up only the case's own few waters, which it shares with any second metal, so it may still have too few.", {"for": ["OH⁻", "H₃O⁺ (hydrolysis)"], "about": "Water's own path also runs in such a bath, so a barrier above water's doesn't mean that this etchant slows the step."}, {"for": ["HF with H₃O⁺", "HCl"], "about": "The etchant's parts start together, and the cost of bringing them together from a dilute bath is left out."}], "members": [{"member": "water", "note": "Hydrolysis. The cluster's form has OH(Al) and OH(Al)(Al) in place of the named form's O(Al)(Al) and OH₂(Al), since none was found that is clearly lower by ωB97M-V.", "ωB97M-V": 47.6, "PBE0-D3(BJ)": 53.8, "r²SCAN-D4": 46.9, "LC-ωPBE-D3(BJ)": 50.1, "ωB97M-V in C-PCM": 55.5}, {"member": "OH⁻", "note": "Hydrolysis. The cluster's form has OH(Al) and OH(Al)(Al) in place of the named form's O(Al)(Al) and OH₂(Al), since none was found that is clearly lower by ωB97M-V.", "ωB97M-V": 29.9, "PBE0-D3(BJ)": 16.0, "r²SCAN-D4": 23.1, "LC-ωPBE-D3(BJ)": 24.0, "ωB97M-V in C-PCM": 37.5}, {"member": "H₃O⁺ (hydrolysis)", "note": "Hydrolysis. The cluster's form has OH(Al) and OH(Al)(Al) in place of the named form's O(Al)(Al) and OH₂(Al), since none was found that is clearly lower by ωB97M-V.", "ωB97M-V": 31.9, "PBE0-D3(BJ)": 30.1, "r²SCAN-D4": 31.7, "LC-ωPBE-D3(BJ)": 31.7, "ωB97M-V in C-PCM": 31.0}, {"member": "HF", "note": "Binding first. The cluster's form has OH(Al) and OH(Al)(Al) in place of the named form's O(Al)(Al) and OH₂(Al), since none was found that is clearly lower by ωB97M-V.", "ωB97M-V": 37.9, "PBE0-D3(BJ)": 47.8, "r²SCAN-D4": 38.9, "LC-ωPBE-D3(BJ)": 40.8, "ωB97M-V in C-PCM": 53.8}, {"member": "F⁻", "note": "Binding first. The cluster's form has OH(Al) and OH(Al)(Al) in place of the named form's O(Al)(Al) and OH₂(Al), since none was found that is clearly lower by ωB97M-V.", "ωB97M-V": 48.8, "PBE0-D3(BJ)": 39.2, "r²SCAN-D4": 45.1, "LC-ωPBE-D3(BJ)": 45.4, "ωB97M-V in C-PCM": 56.3}, {"member": "HF₂⁻", "note": "Binding first. The cluster's form has OH(Al) and OH(Al)(Al) in place of the named form's O(Al)(Al) and OH₂(Al), since none was found that is clearly lower by ωB97M-V.", "ωB97M-V": 36.9, "PBE0-D3(BJ)": 26.8, "r²SCAN-D4": 31.5, "LC-ωPBE-D3(BJ)": 32.7, "ωB97M-V in C-PCM": 42.9}, {"member": "HF with H₃O⁺", "note": "Binding first. Its zero leaves out the coming together of HF and H₃O⁺ from a dilute bath, whose free energy is +21 kJ/mol by ωB97M-V at 1 mol/L, from three waters round each. The cluster's form has OH(Al) and OH(Al)(Al) in place of the named form's O(Al)(Al) and OH₂(Al), since none was found that is clearly lower by ωB97M-V.", "ωB97M-V": 45.7, "PBE0-D3(BJ)": 37.4, "r²SCAN-D4": 42.0, "LC-ωPBE-D3(BJ)": 45.2, "ωB97M-V in C-PCM": 49.3}, {"member": "H₃PO₄", "note": "Binding first. The cluster's form has OH(Al) and OH(Al)(Al) in place of the named form's O(Al)(Al) and OH₂(Al), since none was found that is clearly lower by ωB97M-V.", "ωB97M-V": 32.8, "PBE0-D3(BJ)": 36.0, "r²SCAN-D4": 31.9, "LC-ωPBE-D3(BJ)": 32.7, "ωB97M-V in C-PCM": 47.3}, {"member": "HCl", "note": "Binding first. Its zero leaves out the coming together of Cl⁻ and H₃O⁺ from a dilute bath, whose free energy is +22 kJ/mol by ωB97M-V at 1 mol/L, from three waters round each. The cluster's form has OH(Al) and OH(Al)(Al) in place of the named form's O(Al)(Al) and OH₂(Al), since none was found that is clearly lower by ωB97M-V.", "ωB97M-V": 61.0, "PBE0-D3(BJ)": 68.0, "r²SCAN-D4": 67.1, "LC-ωPBE-D3(BJ)": 62.7, "ωB97M-V in C-PCM": 60.6}, {"member": "H₂O₂, keeping its O–O bond", "note": "Binding first. The cluster's form has OH(Al) and OH(Al)(Al) in place of the named form's O(Al)(Al) and OH₂(Al), since none was found that is clearly lower by ωB97M-V.", "ωB97M-V": 53.0, "r²SCAN-D4": 50.9, "LC-ωPBE-D3(BJ)": 57.2, "ωB97M-V in C-PCM": 55.6}]}, {"quantity": "the path's highest free energy above the separate reactants at 25 °C, in kJ/mol", "methods_and_checks": ["Each cluster is a free molecule, whose name gives the bond that breaks after a dash, or as atoms 1 and 2 of its SMILES, and one step's rate isn't a film's etch rate. The functionals' values are def2-TZVPD single points by PySCF 2.15.1, in SMD water unless another continuum is named, on B3LYP-D4's structures, which a learned potential proposed, and with B3LYP-D4's vibrations. Any CCSD(T) is Psi4 1.11's DLPNO, with MP2's correction to the basis limit and ωB97M-V's solvation. The separate reactants are the cluster alone, and the etchant with its waters, each at 1 mol/L but for water, which is pure. Every method's barrier is along the path whose top is the lowest found by ωB97M-V, though it may start from a minimum beside that path, and every method's highest free energy is on that same path, which needn't be the lowest by the other methods. These calculations missed their check against measurements. ωB97M-V's barriers are 13 kJ/mol (17%) off on average for molecules in water, and order 49 of 53 clearly different pairs rightly, but its differences are about as far off as the measured ones are large. Against films' etch rates it's 27 kJ/mol (30%) off for Si, Ge and their compounds, and 44 (54%) too low for metals' oxides. It orders only 24 of 35 clear pairs of films rightly, and wrongly makes nitride faster than silica in dilute HF, and Ge slower than Si in H₂O₂.", "A metal starts with at most four neighbours here, fewer than it has in many solids, and so may react far more easily than its film. Its levels include its uptake of water, which is taken to be fast, so they aren't like for like with a nonmetal's. It can take up only the case's own few waters, which it shares with any second metal, so it may still have too few.", {"for": ["OH⁻", "H₃O⁺ (hydrolysis)"], "about": "Water's own path also runs in such a bath, so a barrier above water's doesn't mean that this etchant slows the step."}, {"for": ["HF with H₃O⁺", "HCl"], "about": "The etchant's parts start together, and the cost of bringing them together from a dilute bath is left out."}], "members": [{"member": "water", "ωB97M-V": 5.4, "PBE0-D3(BJ)": 17.6, "r²SCAN-D4": 1.1, "LC-ωPBE-D3(BJ)": 10.9, "ωB97M-V in C-PCM": -10.0}, {"member": "OH⁻", "ωB97M-V": -47.6, "PBE0-D3(BJ)": -45.2, "r²SCAN-D4": -49.4, "LC-ωPBE-D3(BJ)": -39.7, "ωB97M-V in C-PCM": -80.4}, {"member": "H₃O⁺ (hydrolysis)", "ωB97M-V": -14.4, "PBE0-D3(BJ)": -2.3, "r²SCAN-D4": -17.0, "LC-ωPBE-D3(BJ)": -8.0, "ωB97M-V in C-PCM": -29.8}, {"member": "HF", "ωB97M-V": -3.2, "PBE0-D3(BJ)": 13.7, "r²SCAN-D4": -4.6, "LC-ωPBE-D3(BJ)": 2.6, "ωB97M-V in C-PCM": -7.3}, {"member": "F⁻", "ωB97M-V": 3.1, "PBE0-D3(BJ)": 17.3, "r²SCAN-D4": -1.6, "LC-ωPBE-D3(BJ)": 15.5, "ωB97M-V in C-PCM": -30.2}, {"member": "HF₂⁻", "ωB97M-V": -2.2, "PBE0-D3(BJ)": 7.0, "r²SCAN-D4": -15.2, "LC-ωPBE-D3(BJ)": 6.5, "ωB97M-V in C-PCM": -30.1}, {"member": "HF with H₃O⁺", "ωB97M-V": -52.0, "PBE0-D3(BJ)": -33.8, "r²SCAN-D4": -47.6, "LC-ωPBE-D3(BJ)": -43.0, "ωB97M-V in C-PCM": -60.5}, {"member": "H₃PO₄", "ωB97M-V": -21.3, "PBE0-D3(BJ)": -10.2, "r²SCAN-D4": -23.6, "LC-ωPBE-D3(BJ)": -19.0, "ωB97M-V in C-PCM": -24.0}, {"member": "HCl", "ωB97M-V": 8.8, "PBE0-D3(BJ)": 28.2, "r²SCAN-D4": 19.9, "LC-ωPBE-D3(BJ)": 14.7, "ωB97M-V in C-PCM": -3.6}, {"member": "H₂O₂, keeping its O–O bond", "ωB97M-V": 22.3, "r²SCAN-D4": 14.5, "LC-ωPBE-D3(BJ)": 30.7, "ωB97M-V in C-PCM": 8.1}]}, {"quantity": "the free energy of the whole reaction with the neutral reagent, between separate molecules with no explicit water at 25 °C, in kJ/mol", "methods_and_checks": ["Each cluster is a free molecule, whose name gives the bond that breaks after a dash, or as atoms 1 and 2 of its SMILES, and one step's rate isn't a film's etch rate. The functionals' values are def2-TZVPD single points by PySCF 2.15.1, in SMD water unless another continuum is named, on B3LYP-D4's structures, which a learned potential proposed, and with B3LYP-D4's vibrations. Any CCSD(T) is Psi4 1.11's DLPNO, with MP2's correction to the basis limit and ωB97M-V's solvation. The separate reactants are the cluster alone, and the etchant with its waters, each at 1 mol/L but for water, which is pure.", "Against eight measured equilibria, ωB97M-V's net reactions are 28 kJ/mol (109%) too favourable for the four in which HF replaces a borate's OH, and 6 (47%) off on average for the rest.", {"for": ["HF"], "about": "Against the NBS tables (Wagman et al., J. Phys. Chem. Ref. Data 11, Suppl. 2, 1982), ωB97M-V in SMD hydrates a lone HF 14 kJ/mol (43%) too weakly, and a water 4 kJ/mol (16%) too strongly, which by itself makes the side with HF too high."}], "members": [{"member": "water", "note": "The form of [OH][Al]([OH])(<-[OH2])[O][Al](<-[OH2])([Cl])[Cl] that is used has OH(Al) and OH(Al)(Al) in place of the named form's O(Al)(Al) and OH₂(Al), since none was found that is clearly lower by ωB97M-V.", "ωB97M-V": 37.5, "PBE0-D3(BJ)": 44.5, "r²SCAN-D4": 43.0, "LC-ωPBE-D3(BJ)": 42.1, "CCSD(T)": 37.1, "ωB97M-V in C-PCM": 46.5}, {"member": "HF", "note": "The form of [OH][Al]([OH])(<-[OH2])[O][Al](<-[OH2])([Cl])[Cl] that is used has OH(Al) and OH(Al)(Al) in place of the named form's O(Al)(Al) and OH₂(Al), since none was found that is clearly lower by ωB97M-V.", "ωB97M-V": -13.4, "PBE0-D3(BJ)": -5.7, "r²SCAN-D4": -10.2, "LC-ωPBE-D3(BJ)": -9.0, "CCSD(T)": -15.3, "ωB97M-V in C-PCM": -0.4}, {"member": "H₃PO₄", "note": "The form of [OH][Al]([OH])(<-[OH2])[O][Al](<-[OH2])([Cl])[Cl] that is used has OH(Al) and OH(Al)(Al) in place of the named form's O(Al)(Al) and OH₂(Al), since none was found that is clearly lower by ωB97M-V.", "ωB97M-V": 8.0, "PBE0-D3(BJ)": 10.6, "r²SCAN-D4": 11.0, "LC-ωPBE-D3(BJ)": 8.3, "CCSD(T)": 5.8, "ωB97M-V in C-PCM": 12.1}, {"member": "HCl", "note": "The form of [OH][Al]([OH])(<-[OH2])[O][Al](<-[OH2])([Cl])[Cl] that is used has OH(Al) and OH(Al)(Al) in place of the named form's O(Al)(Al) and OH₂(Al), since none was found that is clearly lower by ωB97M-V.", "ωB97M-V": 11.7, "PBE0-D3(BJ)": 14.0, "r²SCAN-D4": 17.6, "LC-ωPBE-D3(BJ)": 14.1, "CCSD(T)": 10.2, "ωB97M-V in C-PCM": 26.0}, {"member": "H₂O₂, keeping its O–O bond", "note": "The form of [OH][Al]([OH])(<-[OH2])[O][Al](<-[OH2])([Cl])[Cl] that is used has OH(Al) and OH(Al)(Al) in place of the named form's O(Al)(Al) and OH₂(Al), since none was found that is clearly lower by ωB97M-V.", "ωB97M-V": 56.7, "PBE0-D3(BJ)": 65.0, "r²SCAN-D4": 60.6, "LC-ωPBE-D3(BJ)": 63.2, "CCSD(T)": 54.4, "ωB97M-V in C-PCM": 67.3}], "agreement": {"margin": 4.0, "all methods": {"on_each_member's_sign": {"agree": 4, "disagree": 0, "too_close_to_tell": 1}, "on_each_pair's_order": {"agree": 9, "disagree": 0, "too_close_to_tell": 1}}, "PBE0-D3(BJ) against ωB97M-V": {"on_each_member's_sign": {"agree": 5, "disagree": 0}, "on_each_pair's_order": {"agree": 9, "disagree": 0, "too_close_to_tell": 1}, "mean_difference": 5.58, "mean_absolute_difference_as_percent_of_the_mean_size": 21.9, "mean_absolute_difference_in_changes_between_members_as_percent_of_their_mean_size": 10.1}, "r²SCAN-D4 against ωB97M-V": {"on_each_member's_sign": {"agree": 5, "disagree": 0}, "on_each_pair's_order": {"agree": 9, "disagree": 0, "too_close_to_tell": 1}, "mean_difference": 4.3, "mean_absolute_difference_as_percent_of_the_mean_size": 16.9, "mean_absolute_difference_in_changes_between_members_as_percent_of_their_mean_size": 4.8}, "LC-ωPBE-D3(BJ) against ωB97M-V": {"on_each_member's_sign": {"agree": 5, "disagree": 0}, "on_each_pair's_order": {"agree": 9, "disagree": 0, "too_close_to_tell": 1}, "mean_difference": 3.64, "mean_absolute_difference_as_percent_of_the_mean_size": 14.3, "mean_absolute_difference_in_changes_between_members_as_percent_of_their_mean_size": 8.6}, "CCSD(T) against ωB97M-V": {"on_each_member's_sign": {"agree": 5, "disagree": 0}, "on_each_pair's_order": {"agree": 9, "disagree": 0, "too_close_to_tell": 1}, "mean_difference": -1.66, "mean_absolute_difference_as_percent_of_the_mean_size": 6.5, "mean_absolute_difference_in_changes_between_members_as_percent_of_their_mean_size": 2.7}, "ωB97M-V in C-PCM against ωB97M-V": {"on_each_member's_sign": {"agree": 4, "disagree": 0, "too_close_to_tell": 1}, "on_each_pair's_order": {"agree": 9, "disagree": 0, "too_close_to_tell": 1}, "mean_difference": 10.2, "mean_absolute_difference_as_percent_of_the_mean_size": 40.1, "mean_absolute_difference_in_changes_between_members_as_percent_of_their_mean_size": 14.4}}}]}